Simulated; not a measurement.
{"formula": "Tl2InGaBr4", "space_group": "P2/m", "property": "orbital make-up of the electronic states", "method": {"name": "r²SCAN+rVV10, with Löwdin's projections of the states", "program": "our DFT code", "known_error": "In our tests on 61 crystals, our DFT code and VASP agreed within 0.05 eV on a centre and 1 point on a share nine times in ten, but another choice of orbitals often changes a share by 10 to 60% of itself, and typically moves a centre by 0.1 eV, or by 0.3 for an early metal's d and 0.7 for a metal's p."}, "notes": ["Our DFT code projects the states on free atoms' orbitals, made orthogonal by Löwdin's method, and our own script averages over energy, so counts and shares are approximate.", "A shell's centre is the mean energy of the middle 80% of its filled states, over all its element's atoms, and its marks are the means around their 10% and 90% points. Its count includes its share of the bonds, so a formally empty shell has one too.", "Energies are from the valence-band top, and states are counted down to −17 eV. A shell may have gaps between its marks, so its centre is a mean and needn't be a level. Weight in a distant band can pull a mark far out, and the centre too.", "The shares of the highest filled and the lowest empty state are means over any states that are degenerate with them. Those within 0.3 eV can differ, since a flatter band nearby can outweigh that state.", "The rest of the states lies in shells that aren't named, such as most elements' outer s, or in no orbital, as between the atoms.", "These states are calculated without spin–orbit coupling, which would split Br 4p, In 5p and Tl 6p.", "The remaining notes are on the crystal's structure and ground state.", "Without spin–orbit coupling, the gap in r²SCAN+rVV10 of a halide of Tl or Pb is typically about 10% too narrow.", "With spin–orbit coupling a gap in r²SCAN+rVV10 is usually too narrow, so it needn't be nearer the real one than the gap without."], "structure": {"cell": {"a": 7.932, "b": 4.586, "c": 7.981, "beta": 109.39}, "sites": [["Tl", "1a", 0, 0, 0], ["Tl", "1f", 0, 0.5, 0.5], ["In", "1e", 0.5, 0.5, 0], ["Ga", "1g", 0.5, 0, 0.5], ["Br", "2m", 0.2587, 0, 0.745], ["Br", "2n", 0.2636, 0.5, 0.2618]], "relaxed_in": "r²SCAN+rVV10", "starting_structure": "a calculated one from the Alexandria database"}, "values": {"filled_shells": {"Tl 6s": {"electrons_per_atom": 1.9, "centre_eV": -4.75, "lower_mark_eV": -5.9, "upper_mark_eV": -1.6}, "Tl 6p": {"electrons_per_atom": 0.8, "centre_eV": null, "lower_mark_eV": null, "upper_mark_eV": -1.7}, "In 5s": {"electrons_per_atom": 1.9, "centre_eV": -2.84, "lower_mark_eV": -5.0, "upper_mark_eV": -0.6}, "In 5p": {"electrons_per_atom": 0.9, "centre_eV": null, "lower_mark_eV": null, "upper_mark_eV": -2.2}, "Ga 4s": {"electrons_per_atom": 1.9, "centre_eV": -3.9, "lower_mark_eV": -5.7, "upper_mark_eV": -1.2}, "Ga 4p": {"electrons_per_atom": 0.9, "centre_eV": null, "lower_mark_eV": null, "upper_mark_eV": -2.4}, "Br 4p": {"electrons_per_atom": 5.3, "centre_eV": -3.0, "lower_mark_eV": -4.9, "upper_mark_eV": -1.5}}, "shares_within_0.3_eV_of_the_valence_band_top_percent": {"Br 4p": 48, "In 5s": 34, "Tl 6s": 12, "Tl 6p": 3, "In 5p": 1, "the rest": 1}, "shares_within_0.3_eV_of_the_conduction_band_bottom_percent": {"Tl 6p": 42, "Ga 4p": 23, "In 5p": 17, "Br 4p": 2, "the rest": 14}, "shares_of_the_highest_filled_state_percent": {"Br 4p": 51, "In 5s": 35, "Tl 6s": 13, "the rest": 1}, "shares_of_the_lowest_empty_state_percent": {"Tl 6p": 48, "Ga 4p": 25, "In 5p": 12, "the rest": 15}}, "ground_state": {"method": "r²SCAN+rVV10", "program": "our DFT code", "energy_above_hull_meV_per_atom": 101, "magnetic_order": "none"}, "notes_on_the_results": {"notes": ["Part of Tl 6p lies far down, among the s bands, which pull its lower mark down to −15.3 eV, and can pull its centre too, which comes out at −4.98 eV, so neither is given as a value.", "Part of In 5p lies far down, among the s bands, which pull its lower mark down to −15.2 eV, and can pull its centre too, which comes out at −4.99 eV, so neither is given as a value.", "Part of Ga 4p lies far down, among the s bands, which pull its lower mark down to −15.2 eV, and can pull its centre too, which comes out at −4.72 eV, so neither is given as a value."]}, "run_times": {"this_property": ["Our DFT code, r²SCAN+rVV10 single point with density of states (8 atoms, 96 k-points, 768-point k-mesh for the density of states): 27 s on 16 vCPUs (Intel Xeon)."]}}